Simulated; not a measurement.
{"formula": "CsRbY2Se4", "space_group": "P-6m2", "property": "band gap", "method": {"name": "HSE06, without phonons or spin–orbit coupling, but for the values that name the coupling", "program": "dft", "known_error": "In our tests on 150 semiconductors to which it gave 1 to 4 eV, HSE06 missed the measured gap by 0.3 eV on average, and was up to about 1 eV too narrow in ionic ones."}, "notes": ["The change that spin–orbit coupling makes to the gap is from HSE06 made self-consistent with it.", "In our tests on 16 gaps under 4 eV, HSE06 with the coupling was 0.2 eV narrower than measured on average, and it can be 1 eV narrower in an ionic crystal."], "structure": {"cell": {"a": 4.204, "c": 16.207}, "sites": [["Cs", "1a", 0, 0, 0], ["Rb", "1d", "1/3", "2/3", 0.5], ["Y", "2i", "2/3", "1/3", 0.2564], ["Se", "2g", 0, 0, 0.3526], ["Se", "2h", "1/3", "2/3", 0.1602]], "relaxed_in": "r²SCAN+rVV10", "starting_structure": "a calculated one from the Open Quantum Materials Database"}, "values": {"band_gap_eV": 2.75, "gap_type": "indirect", "valence_top_at": "A", "conduction_bottom_at": "M", "least_direct_gap_eV": 3.55, "least_direct_gap_at": "M", "band_gap_with_spin_orbit_eV": 2.6, "least_direct_gap_with_spin_orbit_eV": 3.44}, "ground_state": {"method": "r²SCAN+rVV10", "program": "dft", "energy_above_hull_meV_per_atom": 0, "band_gap_eV": 2.26, "magnetic_order": "none"}, "run_times": {"this_property": ["HSE06 single point (8 atoms, 72 k-points): 24 s on 16 vCPUs (Intel Xeon).", "r²SCAN+SOC single point with band energies (8 atoms, 50 k-points, with a search for the band edges over many further k-points): 18 s on 16 vCPUs (Intel Xeon).", "HSE06 single point with band energies (8 atoms, 50 k-points, bands at 2 k-points): 28 s on 16 vCPUs (Intel Xeon).", "HSE06+SOC single point with band energies (8 atoms, 50 k-points, bands at 2 k-points): 2.6 min on 32 vCPUs (Intel Xeon).", "r²SCAN single point, 2 runs (8 atoms): 14 s (72 k-points) and 20 s (243 k-points) on 4 vCPUs (Intel Xeon).", "r²SCAN single point with band energies, 2 runs (8 atoms, 72 k-points): 15 s (bands at 15 k-points) and 32 s (bands at 48 k-points) on 4 vCPUs (Intel Xeon).", "Together these used 1.8 vCPU-hours."]}}